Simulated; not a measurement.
{"formula": "LiMn(HPO4)2", "space_group": "P2_12_12", "property": "orbital make-up of the electronic states", "method": {"name": "r²SCAN+U (U = 1.7 eV on Mn), with Löwdin's projections of the states", "program": "our DFT code", "known_error": "In our tests on eleven compounds of Cr to Ni, VASP's U, which acts on other orbitals than our DFT code's, gave the d states 1 to 9 points more of the valence edge, in one made the lowest empty state another band's, and moved the d states' centre up by up to 0.4 eV and the anion's p down by up to 0.6 in the five where those were compared, while another choice of orbitals often changes a share by 10 to 60% of itself."}, "notes": ["Our DFT code projects the states on free atoms' orbitals, made orthogonal by Löwdin's method, and our own script averages over energy, so counts and shares are approximate.", "A shell's centre is the mean energy of the middle 80% of its filled states, over all its element's atoms, and its marks are the means around their 10% and 90% points. Its count includes its share of the bonds, so a formally empty shell has one too.", "What a shell has below the lowest energy that is counted, as in the 2s bands of N, O and F, is left out, so its count can be short.", "Energies are from the valence-band top, and states are counted down to −12 eV. A shell may have gaps between its marks, so its centre is a mean and needn't be a level. Weight in a distant band can pull a mark far out, and the centre too.", "The U lowers the filled states of the shell that it acts on and raises the empty ones, so these figures depend on its size.", "The shares of the highest filled and the lowest empty state are means over any states that are degenerate with them. Those within 0.3 eV can differ, since a flatter band nearby can outweigh that state.", "The rest of the states lies in shells that aren't named, such as most elements' outer s, or in no orbital, as between the atoms. Most metals' empty p shells aren't projected on, so their neighbours' counts and shares take in part of that weight.", "The remaining notes are on the crystal's structure and ground state.", "In our tests on oxides, the gap in r²SCAN with a U missed measured ones by 0.5 eV on average, and was about as often too wide as too narrow.", "r²SCAN+U can choose the wrong magnetic order, or give one to a crystal that really has none."], "caution": "The crystal's structure or ground state is in some doubt; see the notes after the results.", "structure": {"cell": {"a": 6.891, "b": 7.784, "c": 5.245}, "sites": [["Li", "2a", 0, 0, 0.0654], ["Mn", "2b", 0, 0.5, 0.7651], ["H", "4c", 0.0005, 0.2028, 0.4474], ["P", "4c", 0.2175, 0.6444, 0.2674], ["O", "4c", 0.0544, 0.7867, 0.2691], ["O", "4c", 0.0784, 0.2202, 0.7307], ["O", "4c", 0.1921, 0.5359, 0.5073], ["O", "4c", 0.1986, 0.5404, 0.0198]], "relaxed_in": "r²SCAN+U (U = 1.7 eV on Mn)", "starting_structure": "a calculated one from the Materials Project"}, "values": {"filled_shells": {"Mn 3d": {"electrons_per_atom": 4.8, "centre_eV": -3.73, "lower_mark_eV": -6.4, "upper_mark_eV": -1.2}, "H 1s": {"electrons_per_atom": 0.4, "centre_eV": -8.25, "lower_mark_eV": -9.7, "upper_mark_eV": -4.8}, "P 3p": {"electrons_per_atom": 1.1, "centre_eV": -6.06, "lower_mark_eV": -8.1, "upper_mark_eV": -3.1}, "O 2p": {"electrons_per_atom": 5.0, "centre_eV": -3.84, "lower_mark_eV": -7.7, "upper_mark_eV": -1.4}}, "shares_within_0.3_eV_of_the_valence_band_top_percent": {"O 2p": 59, "Mn 3d": 36, "P 3p": 1, "the rest": 4}, "shares_within_0.3_eV_of_the_conduction_band_bottom_percent": {"Mn 3d": 57, "O 2p": 32, "P 3p": 2, "the rest": 9}, "shares_of_the_highest_filled_state_percent": {"O 2p": 60, "Mn 3d": 36, "the rest": 4}, "shares_of_the_lowest_empty_state_percent": {"Mn 3d": 59, "O 2p": 29, "P 3p": 3, "the rest": 10}, "other_spins_edge_below_the_valence_band_top_eV": 0.72, "other_spins_edge_above_the_conduction_band_bottom_eV": 2.22, "top_and_bottom_have_opposite_spins": false}, "ground_state": {"method": "r²SCAN+U", "program": "our DFT code", "energy_above_hull_meV_per_atom": 9, "magnetic_order": "ferromagnetic"}, "notes_on_the_results": {"notes": ["The remaining notes are on the crystal's structure and ground state.", "The gap depends on the magnetic order: on the k-points of the final runs in r²SCAN+U, an order with opposed spins at +6.9 meV per Mn has a gap about 0.5 eV wider than the given order's.", "The electrons with a U may settle in several states, and this is the lowest that a search found in this cell."]}, "run_times": {"this_property": ["Our DFT code, r²SCAN+U single point with density of states (28 atoms, 80 k-points, 616-point k-mesh for the density of states, spin-polarised): 5.3 min on 16 vCPUs (Intel Xeon)."]}}